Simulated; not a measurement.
{"material": "amorphous AlNbO₄ on InAs", "family": "amorphous insulators on silicon, germanium and other cubic channels", "design": {"channel": "InAs", "host": "Al", "guest": "Nb", "share": 0.5, "nitrogen": 0}, "what": "one cell of amorphous AlNbO₄", "formula": "Al18Nb18O72", "method": "Quenched from the melt with the learned potential PET-MAD, which also gave the vibrations, and relaxed with its cell in r²SCAN (our DFT code). The gap with vibrations is from one snapshot, so its difference from the gap at rest is noisy. A gap is at Γ. It passes over one filled level for every 20 anions, and up to as many empty ones that are spread over fewer than ten atoms. Our DFT code is version 0.2.0, and VASP is version 6.6.1, in our patched build r10. PET-MAD gives forces in two ways, as the gradient of its energy and by a quicker direct prediction, which needn't agree with it. This cell was quenched with the gradient, and the glasses in the method's own check against measurements with the direct forces. The optical permittivity is from r²SCAN in VASP.", "check_against_measurements": {"summary": "This method failed its check, against internal photoemission from one group on 12 channels and photoemission from seven groups on silicon. Between channels, a change in the insulator's conduction edge over the channel's valence edge was 0.68 eV off (root mean square), where 0.5 was allowed and predicting no change gives 0.70. A change of insulator was 0.69 eV off for electrons, against 0.64, and 0.87 for holes, against 0.92. Without silica, both were about twice as far off as predicting no change. Against internal photoemission, the conduction edges of insulators other than silica lay 0.5 eV too low on silicon, on average, and 0.5 eV too high on germanium. Barriers for holes were 0.7 eV too high on average, and Al₂O₃'s and HfO₂'s on silicon 0.9 to 2.3 eV too high. Nine of the alloy channels weren't compared, SiGe among them. The channel's gap, which the barrier for electrons subtracts, is unchecked, as are the density, the permittivity and the bonds.", "properties": {}}, "caveats": ["By our own rule, a cell is partly crystallised if its cations' strongest Bragg peak is over half a perfect crystal's. Glassy ones have 0.15 to 0.4 of it, and some lie between.", "The hybrid's gaps of these glasses can miss those of real films by about 2 eV either way. Silica's is 9.9 eV against a measured 8.9 (Afanas'ev and Stesmans, 2000)."], "quench_ps": 13.8, "partly_crystallised": false, "density_g_cm3": 3.753, "optical_permittivity_zz": 3.455, "gap_ev": {"r2scan": 3.829, "hse06": 4.943, "dielectric_dependent_pbe0": 6.087, "dielectric_dependent_pbe0_with_vibrations": 5.785}, "cations": {"Al": {"anions_around": 4.444, "median_bond_angstrom": 1.789}, "Nb": {"anions_around": 5.667, "median_bond_angstrom": 1.992}}, "largest_force_left_ev_angstrom": 0.052, "structure_from_learned_potential": {"lattice_angstrom": [[11.438, 0.0, 0.0], [0.0, 11.438, 0.0], [0.0, 0.0, 11.438]], "sites_fractional": [["Al", 0.11, 0.6291, 0.4231], ["O", 0.4891, 0.0977, 0.0331], ["O", 0.2816, 0.9707, 0.3301], ["Al", 0.2983, 0.889, 0.7509], ["O", 0.022, 0.0363, 0.3355], ["O", 0.918, 0.6919, 0.723], ["O", 0.2439, 0.1588, 0.0614], ["Nb", 0.3758, 0.1723, 0.16], ["O", 0.7284, 0.1973, 0.1462], ["O", 0.135, 0.3764, 0.2148], ["O", 0.4148, 0.3136, 0.1388], ["O", 0.6797, 0.7982, 0.1018], ["O", 0.5164, 0.5379, 0.4265], ["O", 0.7979, 0.0177, 0.5349], ["Nb", 0.6576, 0.1884, 0.2892], ["Al", 0.8686, 0.9169, 0.6323], ["Nb", 0.7747, 0.7805, 0.2303], ["O", 0.0484, 0.4347, 0.9669], ["Al", 0.8487, 0.1393, 0.7982], ["Nb", 0.3298, 0.6618, 0.0729], ["O", 0.2514, 0.7895, 0.1731], ["Al", 0.0377, 0.5997, 0.6914], ["Nb", 0.6723, 0.4443, 0.9256], ["O", 0.3883, 0.5851, 0.6471], ["O", 0.6622, 0.7217, 0.8537], ["O", 0.1675, 0.2245, 0.6822], ["O", 0.0915, 0.0818, 0.8707], ["Nb", 0.03, 0.3115, 0.6041], ["O", 0.2992, 0.5411, 0.9643], ["O", 0.0128, 0.4508, 0.7162], ["O", 0.4587, 0.7331, 0.009], ["O", 0.7341, 0.1757, 0.7015], ["Al", 0.1483, 0.5523, 0.9431], ["Al", 0.099, 0.7922, 0.8401], ["O", 0.6377, 0.5564, 0.0328], ["Nb", 0.4058, 0.7268, 0.574], ["O", 0.9591, 0.8814, 0.5124], ["O", 0.7735, 0.1293, 0.9322], ["O", 0.2254, 0.5448, 0.3674], ["Nb", 0.5901, 0.8938, 0.7005], ["Al", 0.6568, 0.6024, 0.4527], ["O", 0.8263, 0.3595, 0.9692], ["Al", 0.0304, 0.3538, 0.1037], ["Nb", 0.0734, 0.8143, 0.1008], ["Nb", 0.7729, 0.185, 0.5444], ["Nb", 0.3459, 0.2062, 0.6947], ["O", 0.5173, 0.113, 0.2656], ["Al", 0.3813, 0.5635, 0.3485], ["O", 0.4382, 0.8238, 0.7345], ["O", 0.8156, 0.614, 0.1788], ["Nb", 0.1967, 0.3617, 0.3627], ["Nb", 0.1669, 0.074, 0.3884], ["Al", 0.1113, 0.8351, 0.5474], ["O", 0.6231, 0.2151, 0.4818], ["Nb", 0.7608, 0.6562, 0.7382], ["O", 0.9865, 0.578, 0.3521], ["O", 0.9928, 0.2074, 0.0587], ["O", 0.0938, 0.6688, 0.5706], ["O", 0.5589, 0.7659, 0.5612], ["O", 0.5565, 0.0077, 0.6096], ["O", 0.7977, 0.9261, 0.2963], ["O", 0.1148, 0.6363, 0.8184], ["O", 0.6119, 0.9766, 0.8465], ["O", 0.3708, 0.7212, 0.4026], ["O", 0.3539, 0.3596, 0.7467], ["O", 0.365, 0.3938, 0.3797], ["O", 0.0894, 0.8804, 0.7087], ["O", 0.1435, 0.7814, 0.3967], ["O", 0.3932, 0.5854, 0.1977], ["O", 0.1037, 0.4271, 0.5036], ["Nb", 0.5084, 0.3489, 0.4594], ["O", 0.2766, 0.0419, 0.7296], ["O", 0.9513, 0.7891, 0.1984], ["O", 0.6962, 0.7163, 0.3571], ["O", 0.7068, 0.5993, 0.6002], ["O", 0.4747, 0.1626, 0.7915], ["O", 0.548, 0.4019, 0.6031], ["O", 0.7507, 0.8309, 0.6763], ["O", 0.2705, 0.8234, 0.6038], ["O", 0.267, 0.2007, 0.3027], ["O", 0.9136, 0.0069, 0.7507], ["O", 0.8084, 0.5099, 0.8243], ["O", 0.0957, 0.9745, 0.1031], ["O", 0.239, 0.8344, 0.8789], ["O", 0.9049, 0.3759, 0.1911], ["O", 0.9417, 0.2627, 0.7864], ["Al", 0.2723, 0.8189, 0.3226], ["Al", 0.9317, 0.4021, 0.8533], ["O", 0.118, 0.2346, 0.4491], ["O", 0.9824, 0.1441, 0.6014], ["O", 0.5704, 0.4994, 0.8113], ["O", 0.8744, 0.3202, 0.5421], ["Al", 0.4598, 0.4662, 0.7138], ["O", 0.5977, 0.3394, 0.3122], ["Al", 0.1082, 0.1027, 0.0227], ["Al", 0.8346, 0.2222, 0.0412], ["Nb", 0.5839, 0.1282, 0.9119], ["Al", 0.887, 0.9909, 0.4021], ["O", 0.7498, 0.4894, 0.3963], ["O", 0.6028, 0.2983, 0.9439], ["O", 0.8044, 0.1463, 0.3695], ["O", 0.0016, 0.8126, 0.9553], ["Al", 0.609, 0.7089, 0.9985], ["O", 0.3955, 0.2306, 0.5434], ["O", 0.1554, 0.0062, 0.5362], ["Nb", 0.8622, 0.5049, 0.2833], ["Nb", 0.0893, 0.061, 0.7116], ["O", 0.1405, 0.6546, 0.0576]]}, "structure_after_r2scan": {"lattice_angstrom": [[11.344, 0.096, -0.155], [0.096, 11.536, 0.179], [-0.155, 0.179, 11.197]], "sites_fractional": [["Al", 0.1022, 0.6407, 0.4149], ["O", 0.4803, 0.0907, 0.0431], ["O", 0.2866, 0.9846, 0.332], ["Al", 0.2849, 0.8709, 0.7626], ["O", 0.0427, 0.0511, 0.3457], ["O", 0.9436, 0.6989, 0.7428], ["O", 0.2305, 0.1412, 0.0832], ["Nb", 0.3729, 0.1723, 0.1655], ["O", 0.7173, 0.1667, 0.1219], ["O", 0.1311, 0.3828, 0.2229], ["O", 0.4016, 0.3098, 0.1188], ["O", 0.6871, 0.7858, 0.1011], ["O", 0.5119, 0.5816, 0.4289], ["O", 0.7966, 0.0274, 0.5137], ["Nb", 0.6618, 0.1984, 0.2717], ["Al", 0.8584, 0.9263, 0.6186], ["Nb", 0.7847, 0.7791, 0.2348], ["O", 0.0459, 0.4273, 0.9759], ["Al", 0.8455, 0.1451, 0.7796], ["Nb", 0.3274, 0.6839, 0.0525], ["O", 0.2424, 0.8047, 0.164], ["Al", 0.0498, 0.5929, 0.6893], ["Nb", 0.6654, 0.4365, 0.9197], ["O", 0.38, 0.5771, 0.6407], ["O", 0.6651, 0.7174, 0.8513], ["O", 0.1591, 0.212, 0.6938], ["O", 0.0798, 0.0759, 0.8826], ["Nb", 0.0391, 0.3178, 0.6014], ["O", 0.3075, 0.5451, 0.9723], ["O", 0.0061, 0.451, 0.7123], ["O", 0.4632, 0.7456, 0.9917], ["O", 0.7392, 0.188, 0.6712], ["Al", 0.1534, 0.5384, 0.9583], ["Al", 0.0858, 0.7676, 0.8417], ["O", 0.629, 0.5487, 0.0246], ["Nb", 0.4027, 0.7224, 0.5774], ["O", 0.9583, 0.8863, 0.5107], ["O", 0.7748, 0.124, 0.9134], ["O", 0.2201, 0.5569, 0.3618], ["Nb", 0.59, 0.8839, 0.722], ["Al", 0.6487, 0.6464, 0.479], ["O", 0.8241, 0.3507, 0.9696], ["Al", 0.0161, 0.3508, 0.1184], ["Nb", 0.0668, 0.8032, 0.1038], ["Nb", 0.7996, 0.1983, 0.5204], ["Nb", 0.3384, 0.1811, 0.699], ["O", 0.5211, 0.1259, 0.2758], ["Al", 0.3732, 0.5882, 0.3413], ["O", 0.4329, 0.8139, 0.7374], ["O", 0.799, 0.598, 0.2107], ["Nb", 0.2135, 0.3719, 0.3662], ["Nb", 0.1864, 0.0894, 0.4101], ["Al", 0.1091, 0.8386, 0.5485], ["O", 0.6547, 0.2588, 0.4499], ["Nb", 0.7832, 0.6646, 0.7492], ["O", 0.9744, 0.5623, 0.3804], ["O", 0.9848, 0.2047, 0.0722], ["O", 0.0903, 0.6728, 0.5666], ["O", 0.5647, 0.7513, 0.5729], ["O", 0.5598, 0.9955, 0.6215], ["O", 0.8213, 0.9285, 0.2754], ["O", 0.1278, 0.616, 0.8216], ["O", 0.6116, 0.965, 0.8657], ["O", 0.3605, 0.7393, 0.4037], ["O", 0.3501, 0.34, 0.7303], ["O", 0.3885, 0.4208, 0.3582], ["O", 0.0983, 0.8749, 0.7217], ["O", 0.1346, 0.7923, 0.389], ["O", 0.3956, 0.6219, 0.1923], ["O", 0.1451, 0.4254, 0.5274], ["Nb", 0.5562, 0.4093, 0.4143], ["O", 0.2704, 0.0258, 0.7575], ["O", 0.9554, 0.7541, 0.2094], ["O", 0.7113, 0.7389, 0.3748], ["O", 0.7416, 0.6095, 0.6062], ["O", 0.4837, 0.1493, 0.794], ["O", 0.523, 0.3846, 0.5709], ["O", 0.756, 0.8357, 0.6828], ["O", 0.2654, 0.8153, 0.6076], ["O", 0.2838, 0.2187, 0.3157], ["O", 0.9119, 0.0099, 0.7389], ["O", 0.8115, 0.5132, 0.8337], ["O", 0.0612, 0.9635, 0.1095], ["O", 0.2343, 0.8021, 0.8966], ["O", 0.8957, 0.3756, 0.2124], ["O", 0.9402, 0.2646, 0.7828], ["Al", 0.263, 0.8368, 0.3163], ["Al", 0.9309, 0.3994, 0.8552], ["O", 0.1195, 0.2484, 0.4444], ["O", 0.9751, 0.1551, 0.5913], ["O", 0.57, 0.4783, 0.7883], ["O", 0.8948, 0.3424, 0.5051], ["Al", 0.4513, 0.4448, 0.6927], ["O", 0.6177, 0.356, 0.2559], ["Al", 0.0934, 0.0943, 0.0391], ["Al", 0.8305, 0.2077, 0.0297], ["Nb", 0.5831, 0.1202, 0.9257], ["Al", 0.8985, 0.0019, 0.3868], ["O", 0.7064, 0.4981, 0.4185], ["O", 0.6, 0.2913, 0.9455], ["O", 0.8189, 0.152, 0.3457], ["O", 0.9908, 0.7992, 0.9556], ["Al", 0.61, 0.7021, 0.9978], ["O", 0.3406, 0.1603, 0.5438], ["O", 0.1532, 0.0039, 0.5517], ["Nb", 0.8465, 0.4884, 0.3168], ["Nb", 0.0842, 0.0556, 0.7214], ["O", 0.1384, 0.6457, 0.0652]]}, "run_times": ["r²SCAN and HSE06 on the channel's crystal in our DFT code (8 atoms): 52 s on 16 vCPUs (AMD EPYC).", "melt and quench of the insulator on the channel with PET-MAD, 10 runs (262 atoms): 832 to 2,066 s each on 16 vCPUs (AMD EPYC).", "r²SCAN relaxation of the stack in our DFT code, 10 runs (262 atoms): 267 to 650 s each on 16 vCPUs (AMD EPYC, Intel Xeon).", "melt, quench and vibrations of the glass with PET-MAD, on its energy's gradient, 6 runs (108 atoms): 4,153 to 4,322 s each on 4 vCPUs (AMD EPYC).", "r²SCAN relaxation of the glass in our DFT code, 6 runs (108 atoms): 162 to 330 s each on 16 vCPUs (AMD EPYC, Intel Xeon).", "levels of the glass in our DFT code, once with HSE06 and twice with dielectric-dependent PBE0, 6 runs (108 atoms): 221 to 320 s each on 16 vCPUs (AMD EPYC, Intel Xeon)."]}